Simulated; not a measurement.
{"formula": "Nb3Cr8Al", "space_group": "R3m", "property": "plasma frequency and Fermi velocity", "method": {"name": "r²SCAN", "program": "The DFT code and BoltzTraP2 26.3.1", "known_error": "In our tests on 28 metals, its plasma frequencies missed the measured ones by 13% in the median and were mostly too high, most of all in the magnets Fe and FeSn, at 1.7 and 2.6 times the measured."}, "notes": ["BoltzTraP2 interpolated the bands from 1030 irreducible k-points. The sums over the Fermi surface are at 300 K, without spin–orbit coupling. The plasma frequency is Drude's, unscreened. All electrons are taken to have one mean free path λ, which isn't calculated. Correlations that make electrons heavier are left out.", "The remaining notes are on the crystal's structure and ground state.", "r²SCAN puts the magnetic metals Cr, Fe and Co too low in energy beside many of their compounds, so one that has been made can seem unstable, most of all where that element is among its competing phases."], "values": {"plasma_frequency_eV": 3.26, "rms_fermi_velocity_1e5_m_per_s": 3.18, "resistivity_times_mean_free_path_1e-16_ohm_m2": 16.1, "lowest_plasma_frequency_eV": 2.87, "highest_plasma_frequency_eV": 3.44, "resistivity_times_mean_free_path_along_best_axis_1e-16_ohm_m2": 14.3, "resistivity_times_mean_free_path_along_worst_axis_1e-16_ohm_m2": 21.4}, "structure": {"cell": {"a": 4.849, "c": 23.775}, "sites": [["Nb", "3a", 0, 0, 0], ["Nb", "3a", 0, 0, 0.1264], ["Nb", "3a", 0, 0, 0.503], ["Cr", "3a", 0, 0, 0.314], ["Cr", "3a", 0, 0, 0.8137], ["Cr", "9b", 0.1664, 0.8336, 0.8979], ["Cr", "9b", 0.1675, 0.8325, 0.3962], ["Al", "3a", 0, 0, 0.6263]], "relaxed_in": "r²SCAN", "starting_structure": "a calculated one from the Materials Project"}, "ground_state": {"method": "r²SCAN", "program": "dft", "energy_above_hull_meV_per_atom": 195, "magnetic_order": "none"}, "notes_on_the_results": {"notes": ["The plasma frequency is 3.44 eV in the ab plane and 2.87 along c, with a root mean square of 3.26. On their own k-mesh, these sums have 0.54 states per eV and atom at the Fermi level.", "The resistivity times λ is 14.3 × 10⁻¹⁶ Ω m² in the ab plane and 21.4 along c, with a harmonic mean of 16.1."]}, "run_times": {"this_property": ["r²SCAN single point with band energies (12 atoms, 256 k-points, bands at 58 k-points): 25 s on 4 vCPUs (AMD EPYC).", "r²SCAN single point with band energies, 6 runs (12 atoms, 256 k-points): from 17 s (bands at 144 k-points) to 48 s (bands at 1,030 k-points) on 16 vCPUs (AMD EPYC), summing to 2.9 min.", "BoltzTraP2, band interpolation and Boltzmann transport, 4 runs (12 atoms): from 3 s (9 bands, 58 irreducible k-points) to 8 s (10 bands, 1,030 irreducible k-points) on 4 vCPUs (Intel Xeon), summing to 19 s.", "Together these used 50 vCPU-minutes."]}}